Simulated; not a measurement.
{"formula": "SrPdTeO6", "space_group": "P312", "property": "electronic permittivity and Born charges", "method": {"name": "HSE06 perturbation theory, with the ions held, on the structure from r²SCAN", "program": "dft", "known_error": "In our tests of HSE06 on 19 crystals without moments, the electronic permittivity was typically 2% from the measured one, and at worst 35% too low."}, "notes": ["The indices and the reflectance, at normal incidence, hold well below the gap and above the vibrations, and the polarisability is by Clausius and Mossotti's relation. A single permittivity is a mean over directions, and the single index and the reflectance follow from the mean electronic permittivity. The principal indices are listed lowest first, and the birefringence is their spread.", "Tensors have x along a and y in the plane of a and b, and a Born tensor is that of the atom at its site's listed position, with a row for each direction of the field.", "The structure's stability wasn't tested in HSE06.", "The values leave out spin–orbit coupling.", "The remaining notes are on the crystal's structure and ground state.", "In our tests on compounds of Rh, Ir, Pd, Pt or Au with oxygen or a halogen, the gap in r²SCAN was typically 30 to 50% narrower than HSE06's, which may itself be too wide."], "structure": {"cell": {"a": 5.193, "c": 5.425}, "sites": [["Sr", "1a", 0, 0, 0], ["Pd", "1d", "1/3", "2/3", 0.5], ["Te", "1f", "2/3", "1/3", 0.5], ["O", "6l", 0.3756, 0.0094, 0.7004]], "relaxed_in": "r²SCAN", "starting_structure": "a calculated one, made by putting other elements into a structure from the Materials Project or the Crystallography Open Database and relaxing it with the learned potential PET-OMat"}, "values": {"electronic_permittivity": 4.13, "refractive_index": 2.03, "principal_refractive_indices": [1.737, 2.166, 2.166], "birefringence": 0.429, "reflectance_below_the_gap": 0.116, "electronic_polarisability_Å3_per_formula_unit": 15.4, "electronic_permittivity_tensor": [[4.69, 0, 0], [0, 4.69, 0], [0, 0, 3.02]], "born_charges_e": [{"site": "Sr", "mean": 2.83, "tensor": [[2.49, 0, 0], [0, 2.49, 0], [0, 0, 3.51]]}, {"site": "Pd", "mean": 2.82, "tensor": [[3.52, 0, 0], [0, 3.52, 0], [0, 0, 1.41]]}, {"site": "Te", "mean": 4.88, "tensor": [[6.22, 0, 0], [0, 6.22, 0], [0, 0, 2.18]]}, {"site": "O", "mean": -1.75, "tensor": [[-1.39, 0.63, 0.46], [0.08, -2.69, -0.25], [0.47, -0.15, -1.18]]}]}, "ground_state": {"method": "r²SCAN", "program": "dft", "energy_above_hull_meV_per_atom": 0, "magnetic_order": "none"}, "run_times": {"this_property": ["HSE06 single point (9 atoms, 4×4×4 k-mesh): 15 s on 16 vCPUs (AMD EPYC).", "HSE06 DFPT permittivity and Born charges with their ground state (9 atoms, 4×4×4 k-mesh, further k-points of its own for the field's response): 38 s on 16 vCPUs (AMD EPYC).", "Together these used 14 vCPU-minutes."]}}